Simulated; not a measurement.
{"formula": "InVO4", "space_group": "Cmcm", "property": "relaxed structure and ground state", "method": {"name": "SCAN", "program": "VASP 6.6.1", "in_general": "The crystal is relaxed with density functional theory in VASP, a plane-wave PAW code, using SCAN, a meta-GGA functional, with spin. DFT starts from a learned potential's guess (PET-MAD or PET-OMat) where that lies near the starting structure, and from the starting structure too where the guess goes far. A few collinear magnetic orders are tried wherever a moment survives, and the relaxation keeps the starting symmetry unless such an order lowers it. All this is at 0 K, for perfectly ordered crystals, without zero-point energy, spin–orbit coupling, a Hubbard U or long-range dispersion forces. VASP gives the energies, forces and stresses, and our own optimiser moves the atoms and the cell, with the stress corrected for the finite cutoff."}, "structure": {"cell": {"a": 5.734, "b": 8.494, "c": 6.628}, "sites": [["In", "4a", 0, 0, 0], ["V", "4c", 0, 0.3603, 0.25], ["O", "8f", 0, 0.2485, 0.0451], ["O", "8g", 0.2433, 0.9759, 0.25]], "relaxed_in": "SCAN", "starting_structure": "a measured one from the Crystallography Open Database", "before_relaxation": {"space_group": "Cmcm", "cell": {"a": 5.765, "b": 8.542, "c": 6.592}, "sites": [["In", "4a", 0, 0, 0], ["V", "4c", 0, 0.3626, 0.25], ["O", "8f", 0, 0.2503, 0.0434], ["O", "8g", 0.2407, 0.9787, 0.25]]}}, "values": {"volume_Å3_per_atom": 13.45, "density_g_per_cm3": 4.73, "formation_energy_eV_per_atom": -2.293, "band_gap_eV": 3.6, "least_direct_gap_eV": 3.6, "magnetic_order": "none"}, "measured": ["Measured at an unlisted temperature: a = 5.765 Å, b = 8.542 Å and c = 6.592 Å (Touboul and Tolédano, Acta Crystallographica B 36, 240, 1980; COD 2106117). The relaxed volume is 0.6% smaller. In the measured cell, the relaxed fractional coordinates put every atom within 0.03 Å of its measured place."], "notes_on_the_results": {"notes": ["Relaxed InVO₄: space group Cmcm, 12 atoms in the primitive cell, 13.45 Å³ per atom, 4.73 g/cm³", "Neighbours: In has 6 O (2 at 2.13 and 4 at 2.18 Å) [InO₆ octahedron, angles 80 to 100°]. V has 4 O (2 at 1.66 and 2 at 1.77 Å) [VO₄ tetrahedron]. O1 has 1 V at 1.66 Å and 1 In at 2.13 Å (V–O–In 133°). O2 has 1 V at 1.77 Å and 2 In at 2.18 Å. The shortest In–In distance is 3.31 Å and In–V 3.48 Å.", "Formation energy: −2.293 eV per atom, from tetragonal In (space group I4/mmm), bcc V (space group Im-3m, ferromagnetic in SCAN, unlike the real metal) and O₂ molecules.", "Magnetism: no moments survive from a start with parallel spins.", "Band gap (SCAN): 3.60 eV, direct, at the zone-boundary point k = (0, 1, 0). Here k is in the reciprocal axes of the conventional cell."]}, "run_times": {"this_calculation": ["VASP, SCAN single point, 2 runs (12 atoms): 6.8 min (144 k-points) and 11 min (32 k-points, spin-polarised, light settings) on 4 vCPUs (AMD EPYC).", "The learned potential PET-OMat, finite-difference Hessian to precondition DFT's relaxation (12 atoms): 10 s on 4 vCPUs (Intel Xeon).", "VASP, SCAN relaxation (12 atoms, 32 k-points, 4 steps): 3.9 min on 16 vCPUs (AMD EPYC).", "VASP, SCAN single point with band energies (12 atoms, 60 k-points, bands at 95 k-points): 6.6 min on 16 vCPUs (AMD EPYC).", "Together these used 4.0 vCPU-hours."]}}